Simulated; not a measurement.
{"formula": "C14H34N4O4", "space_group": "P-1", "property": "spin–orbit splittings at the band edges", "method": {"name": "r²SCAN with spin–orbit coupling", "program": "dft", "known_error": "In our tests on 11 semiconductors with no atom heavier than tellurium, r²SCAN's split-off energies were typically 5% under the measured ones (in Carrier and Wei, arXiv:cond-mat/0403409), while its gaps are usually too narrow, and its spin splittings have had only one test against measurement (Sakano et al., arXiv:1205.3005)."}, "notes": ["The bands, and so the gap, were made self-consistent with spin–orbit coupling, with no atom moved.", "The crystal has an inversion, which with time reversal keeps every level twofold, so no band's spins are split.", "Coordinates of k are in the reciprocal axes of the conventional cell.", "The remaining notes are on the crystal's structure and ground state.", "In a crystal of molecules, the gap in r²SCAN+rVV10 was typically 35 to 45% narrower than by G₀W₀ in our tests."], "values": {"r²SCAN_gap_without_the_coupling_eV": 6.06, "r²SCAN_gap_with_the_coupling_eV": 6.06, "valence_top_at": "near k = (0.42, −0.33, 0.42)", "conduction_bottom_at": "zone-boundary point k = (0, 0, 0.5)", "valence_spin_splitting_meV": 0, "valence_spin_splitting_coefficient_α_eV_Å": 0, "conduction_spin_splitting_meV": 0, "conduction_spin_splitting_coefficient_α_eV_Å": 0}, "structure": {"cell": {"a": 5.107, "b": 7.276, "c": 11.873, "alpha": 86.36, "beta": 80.02, "gamma": 76.03}, "sites": [["C", "2i", 0.0243, 0.3595, 0.1373], ["C", "2i", 0.0624, 0.9135, 0.9631], ["C", "2i", 0.1124, 0.631, 0.2375], ["C", "2i", 0.1487, 0.1859, 0.064], ["C", "2i", 0.2367, 0.4595, 0.1624], ["C", "2i", 0.3273, 0.7255, 0.2645], ["C", "2i", 0.4194, 0.7643, 0.5782], ["H", "2i", -0.0001, 0.5872, 0.3178], ["H", "2i", 0.0364, 0.2654, 0.8047], ["H", "2i", 0.0873, 0.6829, 0.7818], ["H", "2i", 0.1276, 0.5409, 0.9056], ["H", "2i", 0.1783, 0.9549, 0.8827], ["H", "2i", 0.2127, 0.8129, 1.0062], ["H", "2i", 0.1916, 0.8206, 0.419], ["H", "2i", 0.1672, 0.9962, 0.6541], ["H", "2i", 0.1605, 0.2857, 0.431], ["H", "2i", 0.2653, 0.2273, 0.9838], ["H", "2i", 0.2984, 0.0861, 0.1078], ["H", "2i", 0.2844, 0.4545, 0.4921], ["H", "2i", 0.3482, 0.5033, 0.0816], ["H", "2i", 0.3896, 0.3589, 0.2041], ["H", "2i", 0.4267, 0.7856, 0.1866], ["H", "2i", 0.4862, 0.6216, 0.3011], ["H", "2i", 0.5173, 0.9832, 0.6507], ["O", "2i", 0.2116, 0.8788, 0.3418], ["O", "2i", 0.2274, 0.7037, 0.5497], ["N", "2i", 0.3193, 0.3277, 0.4537], ["N", "2i", 0.3651, 0.921, 0.6399]], "relaxed_in": "r²SCAN+rVV10", "starting_structure": "a measured one from the Crystallography Open Database"}, "ground_state": {"method": "r²SCAN+rVV10", "program": "dft", "energy_above_hull_meV_per_atom": 57, "magnetic_order": "none"}, "notes_on_the_results": {"notes": ["Without the coupling, neither edge is a threefold level that lies clear of the other bands, so no split-off energy is given.", "The remaining notes are on the crystal's structure and ground state.", "Its volume ends 9% smaller than in the measured structure from which it began. The calculation leaves out thermal and zero-point expansion."]}, "run_times": {"this_property": ["r²SCAN single point, 2 runs (56 atoms): 4 s (30 k-points) and 20 s (112 k-points) on 16 vCPUs (AMD EPYC).", "r²SCAN single point with band energies, 3 runs (56 atoms, 30 k-points): from 8 s (bands at 30 k-points) to 20 s (bands at 106 k-points) on 16 vCPUs (AMD EPYC), summing to 41 s.", "r²SCAN+SOC single point with band energies (56 atoms, 30 k-points, with a search for the band edges over many further k-points): 26 s on 16 vCPUs (AMD EPYC).", "Together these used 24 vCPU-minutes."]}}